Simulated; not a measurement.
{"formula": "AlVO4", "space_group": "I-4", "property": "orbital make-up of the electronic states", "method": {"name": "r²SCAN, with Löwdin's projections of the states", "program": "our DFT code", "known_error": "In our tests on 61 crystals, our DFT code and VASP agreed within 0.05 eV on a centre and 1 point on a share nine times in ten, but another choice of orbitals often changes a share by 10 to 60% of itself, and typically moves a centre by 0.1 eV, or by 0.3 for an early metal's d and 0.7 for a metal's p."}, "notes": ["Our DFT code projects the states on free atoms' orbitals, made orthogonal by Löwdin's method, and our own script averages over energy, so counts and shares are approximate.", "A shell's centre is the mean energy of the middle 80% of its filled states, over all its element's atoms, and its marks are the means around their 10% and 90% points. Its count includes its share of the bonds, so a formally empty shell has one too.", "What a shell has below the lowest energy that is counted, as in the 2s bands of N, O and F, is left out, so its count can be short.", "Energies are from the valence-band top, and states are counted down to −12 eV. A shell may have gaps between its marks, so its centre is a mean and needn't be a level. Weight in a distant band can pull a mark far out, and the centre too.", "The shares of the highest filled and the lowest empty state are means over any states that are degenerate with them. Those within 0.3 eV can differ, since a flatter band nearby can outweigh that state.", "The rest of the states lies in shells that aren't named, such as most elements' outer s, or in no orbital, as between the atoms. Most metals' empty p shells aren't projected on, so their neighbours' counts and shares take in part of that weight.", "The remaining notes are on the crystal's structure and ground state.", "In our tests on thirteen oxides of pentavalent V, the gap in r²SCAN was from 13% narrower than the measured one to 30% wider, and more often wider."], "caution": "The crystal's structure or ground state is in some doubt; see the notes after the results.", "values": {"filled_shells": {"Al 3p": {"electrons_per_atom": 0.6, "centre_eV": -3.05, "lower_mark_eV": -3.9, "upper_mark_eV": -1.0}, "V 3d": {"electrons_per_atom": 2.9, "centre_eV": -3.21, "lower_mark_eV": -4.5, "upper_mark_eV": -2.0}, "O 2p": {"electrons_per_atom": 4.9, "centre_eV": -2.07, "lower_mark_eV": -4.2, "upper_mark_eV": -0.3}}, "shares_within_0.3_eV_of_the_valence_band_top_percent": {"O 2p": 98, "V 3d": 1, "the rest": 1}, "shares_within_0.3_eV_of_the_conduction_band_bottom_percent": {"V 3d": 68, "O 2p": 24, "Al 3p": 4, "the rest": 3}, "shares_of_the_highest_filled_state_percent": {"O 2p": 99, "the rest": 1}, "shares_of_the_lowest_empty_state_percent": {"V 3d": 68, "O 2p": 20, "Al 3p": 9, "the rest": 3}}, "structure": {"cell": {"a": 5.547, "c": 7.937}, "sites": [["Al", "2a", 0, 0, 0], ["V", "2c", 0, 0.5, 0.25], ["O", "8g", 0.0438, 0.2536, 0.1267]], "relaxed_in": "r²SCAN", "starting_structure": "a calculated one from the Open Quantum Materials Database"}, "ground_state": {"method": "r²SCAN", "program": "our DFT code", "energy_above_hull_meV_per_atom": 40, "magnetic_order": "none"}, "notes_on_the_results": {"notes": ["The remaining notes are on the crystal's structure and ground state.", "The crystal's relaxation moved far from the starting structure.", "The crystal lies 40 meV per atom above another structure of this formula, one from the Materials Project in space group P-1."]}, "run_times": {"this_property": ["Our DFT code, r²SCAN single point with density of states (6 atoms, 7×7×7 k-mesh, 14×14×14 k-mesh for the density of states): 16 s on 16 vCPUs (AMD EPYC)."]}}